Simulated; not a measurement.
{"formula": "Cs2Ag2GeS4", "space_group": "Fddd", "property": "refractive index and optical absorption", "method": {"name": "r²SCAN+rVV10 by independent particles, moved to HSE06's gap, without excitons, local fields, phonons or spin–orbit coupling", "program": "dft", "known_error": "In our tests on 54 crystals with direct gaps over 1.2 eV, it missed the refractive index measured below the gap by 3% on average, while Abbe numbers were about a quarter too high, and absorption near the edge was often only half the measured."}, "notes": ["The onsets share the error of HSE06's gap. In our tests on 80 compounds of Cu or Ag, HSE06 missed the measured gap by 0.35 eV on average, and was usually too narrow.", "The remaining notes are on the crystal's structure and ground state.", "r²SCAN+rVV10 puts Cu's and Ag's filled d levels too high, so such a compound's gap is typically 0.6 to 1.1 eV too narrow, and can close."], "structure": {"origin_choice": 2, "cell": {"a": 6.341, "b": 13.957, "c": 23.157}, "sites": [["Cs", "16g", 0.125, 0.125, 0.3098], ["Ag", "16g", 0.125, 0.125, 0.5609], ["Ge", "8a", 0.125, 0.125, 0.125], ["S", "32h", 0.0693, 0.2786, 0.4312]], "relaxed_in": "r²SCAN+rVV10", "starting_structure": "a guess, made by putting other elements into another crystal's structure, and relaxing or resizing it with learned potentials"}, "values": {"refractive_index_at_long_wavelengths": 2.14, "electronic_permittivity": 4.57, "refractive_index_at_589_nm": 2.23, "refractive_index_at_589_nm_by_polarisation": {"along a": 2.27, "along b": 2.19, "along c": 2.23}, "birefringence_at_long_wavelengths": 0.073, "birefringence_at_589_nm": 0.084, "abbe_number": 17, "onset_of_direct_absorption_at_1_per_μm_eV": 3.58, "onset_above_band_gap_eV": 0.5, "onset_of_direct_absorption_at_10_per_μm_eV": 3.92, "direct_absorption_at_589_nm_per_μm": 0, "efficiency_of_an_ideal_solar_cell_0.5_μm_thick_by_direct_absorption_percent": 0.9}, "ground_state": {"method": "r²SCAN+rVV10", "program": "dft", "energy_above_hull_meV_per_atom": 0, "magnetic_order": "none"}, "notes_on_the_results": {"notes": ["Every transition is moved up by 0.73 eV, which makes the least direct gap 3.10 eV, as in HSE06. The band gap in HSE06 is 3.08 eV, and without phonons nothing is absorbed between the two.", "The transition across r²SCAN+rVV10's least direct gap, at Γ, is forbidden or nearly so: its Kane energy 2|p|²/m is under 0.01 eV. The first transition at that point whose mean Kane energy is 1 eV or more lies 0.49 eV higher.", "Direct absorption that is under 1 per μm, but can still matter in a thick piece, begins at the least direct gap of 3.10 eV.", "Some polarisation reaches 1 per μm at 3.56 eV, and at 3.77 eV all of them do, a spread of 0.20 eV. By axis, it is first reached at 3.73 eV along a, 3.77 eV along b and 3.56 eV along c.", "Up to 10 eV, the mean ε₂, smoothed by 0.1 eV, has peaks of 7.6 at 6.0 eV, 6.3 at 6.8 eV and 5.4 at 8.1 eV.", "Sunlight (AM1.5G) offers 1.5 mA/cm² above the band gap of 3.08 eV, of which a film 500 nm thick on a mirror, with no reflection at its front, absorbs 0.4. With only the radiative loss of a perfect absorber with that gap, a film's efficiency would be 0.9%."]}, "run_times": {"this_property": ["HSE06 single point with band energies (18 atoms, 24 k-points, bands at 2 k-points): 31 s on 32 vCPUs (Intel Xeon).", "r²SCAN+rVV10 single point with independent-particle optics (18 atoms, 48 k-points, 24-point k-mesh for the optics, 185 bands, k·p interpolation between the k-points): 2.4 min on 4 vCPUs (Intel Xeon).", "r²SCAN+rVV10 single point with independent-particle optics (18 atoms, 48 k-points, 1 k-point for the optics, 34 empty bands): 86 s on 4 vCPUs (Intel Xeon).", "Together these used 32 vCPU-minutes."]}}